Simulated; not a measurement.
{"formula": "La2Ni3As4", "space_group": "P-4m2", "property": "band gap", "method": {"name": "HSE06, without phonons or spin–orbit coupling", "program": "dft", "known_error": "In our tests HSE06 closed several narrow gaps, of up to 0.3 eV, and an optical one of 0.75 eV. A zero can also be false where the real crystal has a lower symmetry."}, "values": {"band_gap_eV": 0.0}, "structure": {"cell": {"a": 4.149, "c": 9.754}, "sites": [["La", "2g", 0, 0.5, 0.2634], ["Ni", "1a", 0, 0, 0], ["Ni", "1b", 0.5, 0.5, 0], ["Ni", "1c", 0.5, 0.5, 0.5], ["As", "2g", 0, 0.5, 0.6138], ["As", "2g", 0, 0.5, 0.8842]], "relaxed_in": "r²SCAN", "starting_structure": "a calculated one, made by putting other elements into a structure from the Materials Project or the Crystallography Open Database and relaxing it with the learned potential PET-OMat"}, "ground_state": {"method": "r²SCAN", "program": "dft", "energy_above_hull_meV_per_atom": 32, "band_gap_eV": 0.0, "magnetic_order": "none"}, "run_times": {"this_property": ["HSE06 single point with band energies (9 atoms, 147 k-points, bands at 9 k-points): 55 s on 16 vCPUs (AMD EPYC)."]}}